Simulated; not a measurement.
{"formula": "PbTe", "space_group": "Cm", "property": "orbital make-up of the electronic states", "method": {"name": "r²SCAN+rVV10, with Löwdin's projections of the states", "program": "our DFT code", "known_error": "In our tests on 61 crystals, our DFT code and VASP agreed within 0.05 eV on a centre and 1 point on a share nine times in ten, but another choice of orbitals often changes a share by 10 to 60% of itself, and typically moves a centre by 0.1 eV, or by 0.3 for an early metal's d and 0.7 for a metal's p."}, "notes": ["Our DFT code projects the states on free atoms' orbitals, made orthogonal by Löwdin's method, and our own script averages over energy, so counts and shares are approximate.", "A shell's centre is the mean energy of the middle 80% of its filled states, over all its element's atoms, and its marks are the means around their 10% and 90% points. Its count includes its share of the bonds, so a formally empty shell has one too.", "Energies are from the valence-band top, and states are counted down to −17 eV. A shell may have gaps between its marks, so its centre is a mean and needn't be a level. Weight in a distant band can pull a mark far out, and the centre too.", "The shares of the highest filled and the lowest empty state are means over any states that are degenerate with them. Those within 0.3 eV can differ, since a flatter band nearby can outweigh that state.", "The rest of the states lies in shells that aren't named, such as most elements' outer s, or in no orbital, as between the atoms.", "These states are calculated without spin–orbit coupling, which would split Pb 6p and Te 5p, and could mix or swap the make-up of the band edges.", "The remaining notes are on the crystal's structure and ground state.", "The ground state's two gaps alone don't show whether spin–orbit coupling has inverted the bands.", "Without spin–orbit coupling, the gap in r²SCAN+rVV10 of a compound of Pb, Bi or Po can be far wider than the real one, as it is in PbTe and Bi₂Te₃.", "With spin–orbit coupling a gap in r²SCAN+rVV10 is usually too narrow, unless the bands are inverted, so it needn't be nearer the real one than the gap without."], "values": {"filled_shells": {"Pb 6s": {"electrons_per_atom": 1.9, "centre_eV": -7.62, "lower_mark_eV": -10.2, "upper_mark_eV": -2.7}, "Pb 6p": {"electrons_per_atom": 1.8, "centre_eV": null, "lower_mark_eV": null, "upper_mark_eV": -1.0}, "Te 5s": {"electrons_per_atom": 1.8, "centre_eV": -10.53, "lower_mark_eV": -11.6, "upper_mark_eV": -7.0}, "Te 5p": {"electrons_per_atom": 4.4, "centre_eV": -1.91, "lower_mark_eV": -4.9, "upper_mark_eV": -0.6}}, "shares_within_0.3_eV_of_the_valence_band_top_percent": {"Te 5p": 77, "Pb 6s": 12, "Pb 6p": 9, "Te 5s": 1, "the rest": 1}, "shares_within_0.3_eV_of_the_conduction_band_bottom_percent": {"Pb 6p": 72, "Te 5p": 16, "Te 5s": 6, "Pb 6s": 2, "the rest": 4}, "shares_of_the_highest_filled_state_percent": {"Te 5p": 78, "Pb 6s": 15, "Pb 6p": 5, "the rest": 2}, "shares_of_the_lowest_empty_state_percent": {"Pb 6p": 73, "Te 5p": 19, "Te 5s": 3, "Pb 6s": 1, "the rest": 4}}, "structure": {"cell": {"a": 12.404, "b": 4.483, "c": 8.484, "beta": 116.44}, "sites": [["Pb", "2a", 0, 0, 0], ["Pb", "2a", 0.147, 0, 0.6506], ["Pb", "2a", 0.329, 0, 0.2891], ["Te", "2a", 0.4088, 0, 0.7229], ["Te", "2a", 0.5953, 0, 0.3709], ["Te", "2a", 0.7612, 0, 0.0103]], "relaxed_in": "r²SCAN+rVV10", "starting_structure": "a calculated one from the Alexandria database"}, "ground_state": {"method": "r²SCAN+rVV10", "program": "our DFT code", "energy_above_hull_meV_per_atom": 85, "magnetic_order": "none"}, "notes_on_the_results": {"notes": ["Part of Pb 6p lies far down, among the s bands, which pull its lower mark down to −9.8 eV, and can pull its centre too, which comes out at −3.01 eV, so neither is given as a value.", "The remaining notes are on the crystal's structure and ground state.", "The crystal lies 85 meV per atom above another structure of this formula, a measured one (COD 9011358) in space group Fm-3m."]}, "run_times": {"this_property": ["Our DFT code, r²SCAN+rVV10 single point with density of states (6 atoms, 8×8×8 k-mesh, 14×14×14 k-mesh for the density of states): 2.5 min on 16 vCPUs (Intel Xeon)."]}}